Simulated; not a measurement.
{"material": "A free film of polar orthorhombic (Pca2₁) HfO2 with (111) faces, 8 layers of cations thick, at its crystal's own lattice, with 1 × (OH⁻ added on the polarisation's positive face and H⁺ added on its negative one) in the cell", "series": ["A free film of polar orthorhombic (Pca2₁) HfO2 with (111) faces, at its crystal's own lattice, with 1 × (OH⁻ added on the polarisation's positive face and H⁺ added on its negative one) in the cell. What changes is the thickness.", "A free film of polar orthorhombic (Pca2₁) HfO2 with (111) faces, 8 layers of cations thick, at its crystal's own lattice. What changes is what cancels the polarisation's bound charge.", "A free film of a compound in the phase polar orthorhombic (Pca2₁) with (111) faces, 8 layers of cations thick, at its crystal's own lattice, with 1 × (OH⁻ added on the polarisation's positive face and H⁺ added on its negative one) in the cell. What changes is the compound."], "method": "Plane-wave PAW DFT in VASP 6.6.1, with static nuclei and a 600 eV cutoff, on a neutral periodic film of Hf32O65H2 with 14 Å of vacuum and a dipole correction. It was cut from the crystal's r²SCAN+rVV10 structure (indexed on a cell of 5.225, 5.015 and 5.038 Å at 90.0°, 90.0° and 90.0°), with a face of 7.108 × 7.242 Å at 60.8°. Energies are on a 1×2 k-mesh that is shifted off Γ. Levels are on a 2×2 one with Γ, which can miss a band's edge, and so are HSE06's energies, as differences from r²SCAN+rVV10's. One-shot HSE06 is HSE06's energy and levels on r²SCAN+rVV10's orbitals, without self-consistency. There is no vibrational energy, substrate or electrode. The learned potential PET-MAD, with an electrostatic term of ours, relaxed 792 arrangements of a face on 1 cut of the crystal, with the inside held, and then 48 whole films. It also relaxed 2 starts made from the forms that like films take at another thickness or strain, in a smaller cell or in a like compound. With steps from PET-MAD, r²SCAN+rVV10 relaxed 3 structures, and this is the lowest that keeps the phase. The others ended +0.00 and +0.14 eV from it. No larger cell was searched, and no other phase unless this film or a like one fell into it. Every atom was free, with no symmetry. The other functionals' values are single points on that structure and on its crystal's. By our own marks, a film keeps its phase if at most a twentieth of its middle layers' bonds break, as few are new, and as vectors they lie within 0.35 Å of the crystal's on average. A bond that moves by over 1.2 Å counts as broken.", "known_errors": ["We have no measured energy for this sort of ending.", "The crystals' ionisation energies in HSE06, one-shot or self-consistent, against 9 from photoemission on oxides and GaN: 7% off on average (our mark is 10%), and 3 are too large in size; the changes between them are 71% off (mark 50%), and 24 of 27 go the right way. This missed our marks.", "A search with twice the effort, from another seed, found a lower form, by over 0.02 J/m², in 3 of 34 films with an ending or moved ions that keep their phase. The largest gain was 0.09 J/m², or 8% of their mean surface energy.", "The records give the forms so found, but a film with no such start may have missed as much.", "With hydrogen on the faces, the levels depend on which of several nearly tied arrangements is lowest. In 33 of our first 94 watered films with several forms, those within 0.1 eV of each other differed by over 0.5 eV in the vacuum's step, and by up to 1.9 eV, or 30% of an ionisation energy.", "In PBEsol, Quantum ESPRESSO's energies for each area differ from VASP's by 1.1% on average, in 82 of our bare films.", "On average over the 348 of our bare HfO2 films that had both, one-shot HSE06 differs from self-consistent HSE06 by 0.3% in the energy for each area, +0.05 eV (+0.6%) in the ionisation energy and +0.13 eV (+2.5%) in the gap.", "Another code, our DFT code, with its own PAW files, puts the polar, antipolar and tetragonal crystals' r²SCAN+rVV10 energies over the monoclinic's within 2.1 meV per cation of VASP's, and within 3.5%."], "thickness_at_the_crystal's_density_nm": 2.35, "r²SCAN+rVV10_phase": "Of the 137 bonds that its middle has as cut, it has broken 0, and it has made 0 new. As vectors they lie 0.02 Å from the crystal's. The coordination there is 6.8. So it keeps its phase.", "energies": {"about": "The film's energy over that of its crystal and the gases, for the area of its two faces, so it's their mean. The cell takes up 1 H2O, as free molecules at 0 K.", "surface_energy_J_per_m2": {"r²SCAN+rVV10": 1.284, "r²SCAN": 1.06, "PBEsol": 0.999, "LDA": 1.171, "one-shot HSE06": 0.97, "spread_as_percent_of_the_main_value": 24}, "the_compound's_usual_phase": "monoclinic (P2₁/c)", "the_film's_energy_over_that_phase's_crystal_and_the_gases_meV_per_cation": {"r²SCAN+rVV10": 269.9, "r²SCAN": 247.5, "PBEsol": 235.0, "LDA": 253.8, "one-shot HSE06": 241.7}, "its_own_crystal's_part_of_that_meV_per_cation": {"r²SCAN+rVV10": 44.8, "r²SCAN": 61.7, "PBEsol": 60.0, "LDA": 48.6, "one-shot HSE06": 71.9}, "energy_of_the_change_from_the_bare_film_eV": {"for": "each pair of charges", "r²SCAN+rVV10": -3.346, "r²SCAN": -3.082, "PBEsol": -2.991, "LDA": -3.448, "one-shot HSE06": -2.714, "methods_agree_on_the_sign": "yes"}}, "r²SCAN+rVV10_stress": {"about": "The film's stress beyond its crystal's, as the mean of its two faces. It's positive where a face would shrink, and x is along the cell's first axis.", "surface_stress_N_per_m": {"xx": 5.66, "yy": 3.09, "xy": 0.08}}, "r²SCAN+rVV10_polarisation": {"the_crystal's_bound_charge_by_formal_charges": "0.91 e on each face of the cell (33 μC/cm²), positive on the bottom", "opposite_charge_of_the_moved_ions_e": 1, "cations'_mean_shift_against_the_anions_along_x_y_and_the_normal_A": {"in_the_crystal": [0.204, -0.114, -0.168], "in_the_film's_middle": [0.204, -0.117, -0.181]}, "about_that_shift": "The film's is the crystal's, plus the mean change in each middle cation's offset from the centre of the 8 anions that are its nearest in the unstrained crystal.", "that_shift_in_the_middle_along_the_crystal's_as_percent_of_it": 103}, "levels_eV": {"the_top's_vacuum_over_the_bottom's": {"r²SCAN+rVV10": -0.7, "r²SCAN": -0.7, "PBEsol": -0.65, "LDA": -0.62}, "about_the_edges": "Against the vacuum beside each face. The film's own edges are its last filled and first empty levels, wherever in the film they lie. The crystal's edges are those of the bulk, placed by the mean potential at the middle layers' cations, so they leave out surface states and confinement.", "the_film's_own_edges": {"r²SCAN+rVV10": {"top": {"ionisation_energy": 5.82, "electron_affinity": 1.56}, "bottom": {"ionisation_energy": 6.52, "electron_affinity": 2.26}, "gap": 4.26}, "one-shot HSE06": {"top": {"ionisation_energy": 6.59, "electron_affinity": 1.07}, "bottom": {"ionisation_energy": 7.29, "electron_affinity": 1.77}, "gap": 5.52}}, "the_crystal's_edges": {"r²SCAN+rVV10": {"top": {"ionisation_energy": 6.42, "electron_affinity": 1.45}, "bottom": {"ionisation_energy": 7.13, "electron_affinity": 2.15}, "gap": 4.98}, "one-shot HSE06": {"top": {"ionisation_energy": 7.17, "electron_affinity": 0.94}, "bottom": {"ionisation_energy": 7.88, "electron_affinity": 1.65}, "gap": 6.23}}, "change_in_the_crystal's_ionisation_energy_from_the_bare_film_as_the_faces'_mean": {"r²SCAN+rVV10": -0.64, "one-shot HSE06": -0.63, "methods_agree_on_the_sign": "yes"}}, "r²SCAN+rVV10_structure": {"about": "Coordinations are Hoppe's effective ones, with their weighted bond lengths. An anion's charge is Bader's, with its hydrogens'. A face's anions are those down to 1.2 Å under its outer layer of cations.", "space_group_within_0.05_A": "P1", "its_cut_leaves_two_like_faces": false, "the_crystal": {"coordination": 6.8, "bond_A": 2.131, "bader_charge_e": 2.67, "anions": ["4 O on 3 cations at 2.10 Å, -1.32 e", "4 O on 4 cations at 2.17 Å, -1.34 e"]}, "layers_of_cations_from_the_top": {"coordination": [5.9, 6.8, 6.8, 6.8, 6.8, 6.8, 6.8, 6.1], "bond_A": [2.11, 2.13, 2.131, 2.131, 2.131, 2.132, 2.131, 2.135], "bader_charge_e": [2.64, 2.67, 2.66, 2.66, 2.66, 2.67, 2.66, 2.65]}, "spacings_between_them_A": [2.927, 2.943, 2.938, 2.939, 2.938, 2.934, 2.95], "their_changes_from_the_crystal's_percent": [-0.4, 0.2, 0.0, 0.0, 0.0, -0.2, 0.4], "each_face's_anions_and_any_foreign_ones_inside": {"top": ["1 O on 2 cations at 2.00 Å, -1.28 e", "4 O on 3 cations at 2.14 Å, -1.33 e", "2 O on 4 cations at 2.17 Å, -1.33 e", "1 OH on 2 cations at 2.19 Å, -0.70 e"], "bottom": ["1 O on 2 cations at 2.02 Å, -1.28 e", "4 O on 3 cations at 2.16 Å, -1.33 e", "2 O on 4 cations at 2.18 Å, -1.34 e", "1 OH on 2 cations at 2.25 Å, -0.69 e"]}, "cell_A": [[7.108, 0.0, 0.0], [3.538, 6.319, 0.0], [0.0, 0.0, 38.6]], "fractional_positions": {"H": "0.3122 0.2535 0.8187; 0.3772 0.8373 0.1813", "O": "0.2649 0.2076 0.7988; 0.7555 0.9142 0.7896; 0.3292 0.8085 0.7837; 0.8110 0.2844 0.7824; 0.1619 0.5873 0.7717; 0.6888 0.6344 0.7508; 0.1512 0.1298 0.7422; 0.5256 0.2190 0.7412; 0.9496 0.8985 0.7210; 0.4170 0.5982 0.7129; 0.0084 0.4914 0.7102; 0.4921 0.9419 0.7068; 0.8217 0.2862 0.6938; 0.3492 0.3117 0.6747; 0.8140 0.8082 0.6667; 0.1950 0.8991 0.6646; 0.6035 0.5826 0.6443; 0.0706 0.2898 0.6377; 0.6694 0.1741 0.6345; 0.1522 0.6269 0.6302; 0.4813 0.9695 0.6178; 0.0104 0.9946 0.5987; 0.4729 0.4883 0.5900; 0.8510 0.5861 0.5885; 0.2616 0.2647 0.5684; 0.7296 0.9751 0.5616; 0.3304 0.8565 0.5583; 0.8129 0.3104 0.5542; 0.1411 0.6532 0.5417; 0.6703 0.6787 0.5225; 0.1331 0.1715 0.5139; 0.5105 0.2695 0.5123; 0.9209 0.9482 0.4924; 0.3897 0.6583 0.4854; 0.9907 0.5396 0.4822; 0.4725 0.9941 0.4779; 0.8010 0.3366 0.4656; 0.3302 0.3622 0.4462; 0.7933 0.8547 0.4378; 0.1696 0.9531 0.4362; 0.5813 0.6316 0.4163; 0.0491 0.3426 0.4092; 0.6509 0.2227 0.4061; 0.1322 0.6772 0.4018; 0.4603 0.0207 0.3899; 0.9900 0.0457 0.3703; 0.4536 0.5370 0.3619; 0.8255 0.6384 0.3597; 0.2416 0.3142 0.3397; 0.7062 0.0282 0.3335; 0.3144 0.9061 0.3305; 0.7929 0.3607 0.3255; 0.1175 0.7043 0.3161; 0.6504 0.7286 0.2926; 0.1104 0.2220 0.2854; 0.4886 0.3213 0.2828; 0.8884 0.0003 0.2655; 0.3404 0.7335 0.2615; 0.9797 0.5875 0.2535; 0.4445 0.0479 0.2495; 0.7620 0.4056 0.2333; 0.3104 0.4004 0.2139; 0.7736 0.8960 0.2094; 0.0768 0.0525 0.2090; 0.4364 0.7185 0.1969", "Hf": "0.9997 0.9450 0.7702; 0.0047 0.4189 0.7640; 0.4916 0.9649 0.7637; 0.4903 0.4956 0.7626; 0.6837 0.6234 0.6926; 0.6678 0.1126 0.6915; 0.1630 0.1625 0.6882; 0.1490 0.6543 0.6849; 0.3439 0.3032 0.6170; 0.3320 0.7921 0.6139; 0.8201 0.8502 0.6120; 0.8097 0.3369 0.6093; 0.0035 0.9874 0.5408; 0.9916 0.4759 0.5381; 0.4812 0.5324 0.5358; 0.4692 0.0211 0.5330; 0.6637 0.6707 0.4647; 0.6516 0.1593 0.4619; 0.1409 0.2161 0.4596; 0.1292 0.7042 0.4570; 0.3239 0.3536 0.3885; 0.3118 0.8426 0.3859; 0.8015 0.8986 0.3837; 0.7891 0.3873 0.3807; 0.9848 0.0344 0.3126; 0.9702 0.5292 0.3094; 0.4588 0.5822 0.3078; 0.4500 0.0712 0.3049; 0.6401 0.7296 0.2361; 0.1207 0.2709 0.2335; 0.6334 0.2009 0.2332; 0.1216 0.7676 0.2263"}}, "run_times": ["a search of the faces with the learned potential PET-MAD, 5 runs (96 to 99 atoms): 299 to 619 s each on 16 vCPUs (AMD EPYC, Intel Xeon).", "relaxations with the learned potential PET-MAD, 3 runs (96 to 99 atoms): 39 to 76 s each on 8 vCPUs (AMD EPYC).", "a film's PBEsol single point in Quantum ESPRESSO (96 atoms): 1,686 s on 32 vCPUs (AMD EPYC).", "a crystal's PBEsol single point in Quantum ESPRESSO (12 atoms): 82 s on 8 vCPUs (AMD EPYC)."]}